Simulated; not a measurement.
{"formula": "Ti2V2Al", "space_group": "C2/m", "property": "magnetic ground state among collinear orders", "method": {"name": "r²SCAN", "program": "dft", "known_error": "On metals of V to Ni other than oxides and halides in our tests, it told rightly whether a magnet has a net moment or is an antiferromagnet in 82 of 96, made strong magnets' net moments 14% too large on average, and gave moments to 13 of 22 that have no magnetic order. Its competing phases and elements may have used any of our builds. Put on one zero, their energies agreed within 0.13 meV per atom in nine of ten, but about one magnetic run in fifty ended in another state."}, "notes": ["The moments are spins alone, and a site's is that within a sphere whose radius is about 0.4 of its atom's shortest bond.", "Plain r²SCAN's moments in the antiferromagnetic metals that we tested were about right where the measured ones are large, but 1 to 2 μB too high where those are about 2 μB or less. Plain r²SCAN also gives moments, small or large, to many metals that have no magnetic order."], "caution": "Some of these results are doubtful; see the notes after them.", "structure": {"cell": {"a": 12.976, "b": 4.349, "c": 2.793, "beta": 96.61}, "sites": [["Ti", "4i", 0.3909, 0, 0.5523], ["V", "4i", 0.2041, 0, 0.8318], ["Al", "2a", 0, 0, 0]], "relaxed_in": "r²SCAN", "starting_structure": "a calculated one from the Alexandria database"}, "values": {"magnetic_order": "antiferromagnetic", "kind_of_order_is_decided_in_this_method": true, "net_moment_μB_per_formula_unit": 0.0, "site_moments_μB": {"Ti": [0.64, -0.64], "V": [1.42, -1.42]}, "list_of_orders": [{"order": "the ground state's order (spins opposed in all of the V–V pairs at 2.60 Å, all of the Ti–Ti pairs at 2.79 Å, all of the V–V pairs at 2.79 Å and none of the Ti–Ti pairs at 2.88 Å)", "energy_meV_per_magnetic_atom": -148}, {"order": "spins opposed in all of the V–V pairs at 2.60 Å, all of the Ti–Ti pairs at 2.79 Å, all of the V–V pairs at 2.79 Å and all of the Ti–Ti pairs at 2.88 Å (0.4 μB on Ti)", "energy_meV_per_magnetic_atom": -95}, {"order": "spins opposed in all of the V–V pairs at 2.60 Å and none at 2.79 Å (no moment on Ti)", "energy_meV_per_magnetic_atom": -84}, {"order": "parallel spins (0.1 μB on V)", "energy_meV_per_magnetic_atom": 0}]}, "ground_state": {"method": "r²SCAN", "program": "dft", "energy_above_hull_meV_per_atom": 67}, "notes_on_the_results": {"notes": ["By their coarse meshes of k-points, the list's energies can be several meV off.", "Another structure of this formula, one built by analogy with a form of Ti₂V₂Rh, in space group I4/mmm, lies 27 meV per atom below the crystal.", "Spins are opposed in all of the V–V pairs at 2.60 Å and in all at 2.79 Å. The spins form (001) layers 0.9 to 1.8 Å apart, two up and two down.", "This is the lowest state found from 34 collinear starts. The list's distances and energies, per V, are from rougher runs with fewer k-points, on one structure close to the final one. With the two compared states relaxed and with the full k-points, this state lies 87 meV per V below the state that parallel spins led to. Some spins of a parallel start turned over by themselves, so there is no relaxed parallel state to compare with. The list leaves out further states, from −4.1 up."]}}